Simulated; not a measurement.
{"formula": "LiMgHgF6", "space_group": "C2/c", "property": "altermagnetism and spin splitting", "method": {"name": "r²SCAN", "program": "dft", "known_error": "Its classing of a given order agreed with a second analysis for all 137 antiferromagnets in our tests, so it is as sure as the calculated order and structure."}, "notes": ["The values leave out spin–orbit coupling.", "The remaining notes are on the crystal's structure and ground state.", "r²SCAN can choose the wrong magnetic order, or give one to a crystal that really has none."], "caution": "The crystal's structure or ground state is in some doubt; see the notes after the results.", "structure": {"cell": {"a": 5.142, "b": 8.906, "c": 9.325, "beta": 92.21}, "sites": [["Li", "4e", 0, 0.3335, 0.25], ["Mg", "4e", 0, 0.6758, 0.25], ["Hg", "4a", 0, 0, 0], ["F", "8f", 0.1563, 0.4921, 0.8673], ["F", "8f", 0.1734, 0.1615, 0.8698], ["F", "8f", 0.1906, 0.1873, 0.3575]], "relaxed_in": "r²SCAN", "starting_structure": "a calculated one from the Alexandria database"}, "values": {"is_altermagnet": false, "largest_spin_moment_within_a_sphere_μB": 0.33, "best_other_order_less_best_altermagnet_meV_per_magnetic_atom": -6.6}, "ground_state": {"method": "r²SCAN", "program": "dft", "energy_above_hull_meV_per_atom": 49, "magnetic_order": "antiferromagnetic"}, "notes_on_the_results": {"notes": ["In the calculated order, spins are opposed in all of the Hg–Hg pairs at 4.66 Å and in 2/3 at 5.14 Å. The real crystal's pattern can be another.", "It isn't an altermagnet, since a translation takes one spin's atoms to the other's, which makes the two spins' bands the same at every k-point. Of the orders that were searched, the best altermagnet lies 6.6 meV per Hg higher.", "The remaining notes are on the crystal's structure and ground state.", "The crystal's relaxation began in space group P-31c with 18 atoms in the primitive cell, and didn't keep that symmetry.", "Against the structure on which the magnetic orders were first compared, the lowest one's relaxation strains the crystal by up to 2.4% and shifts atoms by up to 0.15 Å.", "In r²SCAN, a gap as narrow as this crystal's is often half the real one, or less."]}}